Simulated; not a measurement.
{"formula": "La2Ti2O7", "space_group": "P2_1", "property": "the gap and the moments in a hybrid functional", "method": {"name": "a hybrid functional, starting from the crystal as relaxed in r²SCAN", "program": "dft", "settings": {"hybrid": "r2SCANh"}, "run_in": "r²SCANh", "as_run": ["The DFT code calculated the crystal as relaxed in r²SCAN, with no atom moved, in r²SCANh, which has 10% exact exchange at every range, with the rest of exchange and correlation from r²SCAN."], "in_general": "Bands and any moments are made self-consistent in the hybrid from the ground state's magnetic order, with atoms held and without spin–orbit coupling. The less a crystal screens, the more exact exchange it needs. In our tests against 125 nonmagnetic solids' measured gaps, HSE06 was mostly nearer where PBE0 gave under 5 eV, which averaged 0.5 too wide. PBE0 was nearer above. Beyond 6.5 eV both fell short. The DFT code gives the levels and the moments, and our own scripts find the band edges among them."}, "notes": ["The DFT code calculated the crystal as relaxed in r²SCAN, with no atom moved, in r²SCANh, which has 10% exact exchange at every range, with the rest of exchange and correlation from r²SCAN."], "structure": {"cell": {"a": 7.784, "b": 5.564, "c": 13.078, "beta": 98.57}, "sites": [["La", "2a", 0.1474, 0, 0.0819], ["La", "2a", 0.2267, 0.5906, 0.4026], ["La", "2a", 0.2792, 0.0963, 0.6148], ["La", "2a", 0.3505, 0.5429, 0.8894], ["Ti", "2a", 0.0318, 0.5845, 0.6193], ["Ti", "2a", 0.0775, 0.0533, 0.8225], ["Ti", "2a", 0.4168, 0.5491, 0.1741], ["Ti", "2a", 0.4726, 0.0858, 0.379], ["O", "2a", 0.0334, 0.3308, 0.5178], ["O", "2a", 0.0297, 0.8959, 0.686], ["O", "2a", 0.0864, 0.7929, 0.9076], ["O", "2a", 0.1033, 0.3861, 0.7266], ["O", "2a", 0.1216, 0.2734, 0.9303], ["O", "2a", 0.1741, 0.6319, 0.1952], ["O", "2a", 0.2233, 0.0508, 0.3924], ["O", "2a", 0.2733, 0.6612, 0.5932], ["O", "2a", 0.3274, 0.0217, 0.8084], ["O", "2a", 0.3834, 0.2782, 0.1028], ["O", "2a", 0.4033, 0.7633, 0.0611], ["O", "2a", 0.4381, 0.4001, 0.3154], ["O", "2a", 0.476, 0.3302, 0.5197], ["O", "2a", 0.4897, 0.8919, 0.2704]], "relaxed_in": "r²SCAN", "starting_structure": "a measured one from the Crystallography Open Database"}, "values": {"band_gap_by_r²SCANh_in_eV": 4.19}, "notes_on_the_results": {"notes": ["Band gap (r²SCANh): 4.19 eV, indirect, from a point near k = (0, 0.18, 0) to Γ. At their nearest, the two edges' k-points lie 0.20 Å⁻¹ apart. The least direct gap is 4.21 eV, at Γ. r²SCAN's own gap is 3.31 eV, and its least direct gap is 3.33 eV. Here k is in the reciprocal axes of the conventional cell."]}, "run_times": {"this_calculation": ["r²SCANh single point with band energies (44 atoms, 12 k-points, bands at 7 k-points): 3.0 min on 16 vCPUs (Intel Xeon)."]}}